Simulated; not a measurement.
{"material": "amorphous Hf₇₆Al₁₂Zr₁₂ oxide", "nominal_atomic_percent": {"Al": 4.08, "Hf": 25.85, "O": 65.99, "Zr": 4.08}, "how_its_cells_were_made": "The learned potential PET-MAD-S 1.6 cooled 6 melts of about 99 atoms (starting temperature 4000 to 4500 K) at 87 to 99 K/ps, with its pressure corrected to DFT's, to 45% of their starting temperature, and then to 300 K in a few ps. VASP, in r²SCAN+rVV10 without spin, then relaxed each glass's atoms and volume at 0 K. Springs kept the hot anions from pairing. So fast a quench leaves more disorder than a real glass has, and the composition may really crystallise or unmix.", "cells": 6, "density": {"method": "The volume that VASP's r²SCAN+rVV10 gave after the learned potential's quench.", "known_error": "It was 4% from the measured density (root mean square) in 45 oxide glasses and dense films.", "g_per_cm3": 8.54}, "thermal_conductivity": {"method": "Calculated by the harmonic theory of Allen and Feldman, in r²SCAN+rVV10 without spin, by our plane-wave PAW DFT code. That relaxed each cell's atoms again at its volume, to 0.003 eV/Å, and found its force constants by perturbation theory, at 500 eV and Γ. They were interpolated to 4×4×4 wavevectors, with the long-ranged forces of the Born charges. A mode's diffusivity sums its couplings to the others by the heat flux, and we gave that sum's delta function a Gaussian's standard deviation of 1.1 to 1.2 meV, which is four spacings of the lower half of the modes. The modes have Bose–Einstein statistics, and the structure is frozen at every temperature. Anharmonicity, the long free paths of sound waves, any electrons' heat and a film's interfaces are left out.", "known_error": "It usually reads low, and it failed its check on films. For about 55 bulk oxide glasses at room temperature, it gave a median 0.8 of the measured value, and 0.65 to 1.1 for eight in ten. About a quarter of those were measured as diffusivities, which we multiplied by our own heat capacities. For 19 oxide and nitride films the median was 0.8 too, but that range was 0.5 to 1.6, and it predicted the changes between one laboratory's films no better than assuming none. In–Zn and In–Ga–Zn oxides read 0.45 to 0.75, and no oxide of Hf or Zr could be checked. Other temperatures are nearly unchecked, and the cold values can be much lower still, as Si₃N₄'s was at 100 K.", "numerical_tests": "In tests on three to fourteen oxide cells each, other k-points, a higher cutoff or HSE06 moved the value at 300 K by under 2%. Twice the atoms moved Al₂O₃'s by 2%, and SiO₂'s by −1 ± 8%. VASP's force constants, with our own sum, agreed within 3% in two cells.", "at_300_k_w_per_m_k": 0.879, "its_standard_error_over_the_cells": 0.008, "by_cell_at_300_k_w_per_m_k": {"1": 0.88, "2": 0.874, "3": 0.893, "4": 0.878, "5": 0.846, "6": 0.902}, "thermal_diffusivity_at_300_k_mm2_per_s": 0.34, "by_temperature_w_per_m_k": {"100 K": 0.412, "150 K": 0.582, "200 K": 0.713, "250 K": 0.809, "300 K": 0.879, "400 K": 0.966, "500 K": 1.02, "600 K": 1.05}}, "minimum_thermal_conductivity": {"method": "Cahill and Pohl's formula, for comparison, with the speeds of sound from Voigt's averages of VASP's r²SCAN+rVV10 elastic constants. For those a learned potential proposed how the ions follow a strain.", "known_error": "For about 75 oxides and nitrides, the value at 300 K was a median 1.0 times the measured one, and 0.7 to 1.6 for eight in ten. Such cells' Young's moduli average about a fifth under the measured ones, so the speeds are probably a tenth low.", "longitudinal_and_transverse_speeds_km_per_s": [4.93, 2.62], "at_300_k_w_per_m_k": 0.96, "at_high_temperature_w_per_m_k": 1.1}, "thermodynamics": {"method": "Our harmonic sums over the same r²SCAN+rVV10 modes of our DFT code, at constant volume.", "known_error": "They weren't checked against measurements. They leave out anharmonicity, expansion, the glass transition and the configurational entropy.", "heat_capacity_j_per_g_k": {"100 K": 0.122, "150 K": 0.185, "200 K": 0.236, "250 K": 0.274, "300 K": 0.302, "400 K": 0.339, "500 K": 0.359, "600 K": 0.372}, "vibrational_entropy_at_300_k_j_per_k_and_mole_of_atoms": 19.3, "zero_point_energy_mev_per_atom": 69.8}, "vibrations": {"method": "Our sums over the same harmonic r²SCAN+rVV10 modes and Allen–Feldman diffusivities of our DFT code, with the cells pooled. A participation ratio is 1 where all atoms share a mode's energy equally.", "known_error": "They weren't checked against measurements. In four cells of various glasses, VASP's wavenumbers agreed within about 5 cm⁻¹ (root mean square). So small a cell describes the lowest band poorly, and overstates a localised mode's participation ratio.", "columns": ["per cent of the modes", "their mean diffusivity in mm²/s", "per cent of the conductivity at 300 K", "their mean participation ratio at Γ", "per cent of the infrared intensity at Γ, by the Born charges of every cell"], "by_wavenumber_per_cm": {"0 to 50": [1.5, 0.856, 5.1, 0.19, 0.1], "50 to 100": [7.3, 0.48, 13.6, 0.22, 0.8], "100 to 150": [9.7, 0.388, 14.4, 0.24, 1.3], "150 to 200": [8.4, 0.344, 10.7, 0.31, 3.1], "200 to 250": [7.7, 0.277, 7.6, 0.37, 7.3], "250 to 300": [7.5, 0.301, 7.6, 0.39, 13.1], "300 to 350": [7.1, 0.31, 7.1, 0.37, 11.9], "350 to 400": [6.9, 0.323, 6.7, 0.36, 12.2], "400 to 450": [7.1, 0.316, 6.3, 0.36, 11.9], "450 to 500": [6.9, 0.308, 5.5, 0.34, 10.2], "500 to 550": [6.7, 0.285, 4.6, 0.32, 9.6], "550 to 600": [5.9, 0.284, 3.6, 0.32, 6.8], "600 to 650": [4.3, 0.275, 2.3, 0.29, 3.5], "650 to 700": [3.7, 0.288, 1.8, 0.29, 2.2], "700 to 750": [3.7, 0.272, 1.6, 0.25, 2.0], "750 to 800": [3.3, 0.214, 1.0, 0.19, 2.1], "800 to 850": [1.7, 0.127, 0.3, 0.1, 1.0], "850 to 900": [0.6, 0.103, 0.1, 0.05, 0.6], "900 to 950": [0.1, 0.031, 0.0, 0.02, 0.2]}}, "dielectric_response": {"method": "Perturbation theory in r²SCAN+rVV10 by our DFT code, on a shifted 2×2×2 mesh, with the ions' part from the harmonic modes at Γ. One soft mode can dominate that part in a cell, so these are medians over every cell.", "known_error": "These weren't themselves checked against measurements. In 356 oxide cells both constants were a median 2% above those of a method in VASP, whose static constant erred by about 25% against measured oxides. That one was 1.6 to 1.8 times too high for five of nine films with much La or Zr, and only 0.4 to 0.6 of the four highest measured constants, those of Nb₂O₅, SrTa₂O₆, LaLuO₃ and a bismuth borate.", "electronic_dielectric_constant": 4.34, "static_dielectric_constant": 19.7, "mean_born_charges_e": {"Al": 3.05, "Hf": 5.0, "O": -2.46, "Zr": 5.06}}, "run_times": ["r²SCAN+rVV10 relaxation, perturbation theory with a field and Allen–Feldman sums in our DFT code, 6 runs (97 to 100 atoms): 563 to 817 s each on 16 vCPUs (AMD EPYC, Intel Xeon)."]}